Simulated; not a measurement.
{"series": "Ions by the loss of F from GaFIₙ, in the gas", "what_changes": "the number of I ligands, n", "about": "These values are gathered from the members' own records, and the series may have further members that aren't given here. A pair of members is compared in the methods that have both. The methods disagree on it if two put it in opposite orders, each by more than any stated margin, and it's otherwise too close to tell if one is within that margin. Signs are counted likewise. A percentage is null where the mean size is within the margin. Agreement between methods doesn't show that they're right.", "quantities": [{"quantity": "the threshold at 0 K of dissociative attachment, with the electron on what is lost, in eV", "methods_and_checks": ["A threshold is the least energy that an electron has to bring for the parts at rest, with no barrier or resonance calculated, and a negative one means that the step gives out energy. Single points in PySCF, in a triple-zeta basis with diffuse functions (quadruple zeta for CCSD(T)), on ωB97X-D3(BJ) structures, with a shared spin–orbit shift and, unless the value is vertical, zero-point energy. A member may never have been made. Each ion has the lowest form that any start reached. Other isomers weren't searched for, and may lie lower. Thresholds of attachment aren't checked against measurements."], "members": [{"member": "e⁻ + GaF → Ga + F⁻", "ωB97M-V": 2.63, "PBE0-D3(BJ)": 2.61, "r²SCAN-D4": 2.7, "B2GP-PLYP-D3(BJ)": 2.63, "CCSD(T)": 2.65}, {"member": "e⁻ + GaFI → GaI + F⁻", "ωB97M-V": -0.11, "PBE0-D3(BJ)": 0.02, "r²SCAN-D4": 0.18, "B2GP-PLYP-D3(BJ)": -0.08, "CCSD(T)": -0.07}, {"member": "e⁻ + GaFI2 → GaI2 + F⁻", "ωB97M-V": 1.69, "PBE0-D3(BJ)": 1.64, "r²SCAN-D4": 1.7, "B2GP-PLYP-D3(BJ)": 1.68, "CCSD(T)": 1.8}], "agreement": {"margin": 0.05, "all methods": {"on_each_member's_sign": {"agree": 2, "disagree": 1}, "on_each_pair's_order": {"agree": 3, "disagree": 0}}, "PBE0-D3(BJ) against ωB97M-V": {"on_each_member's_sign": {"agree": 2, "disagree": 0, "too_close_to_tell": 1}, "on_each_pair's_order": {"agree": 3, "disagree": 0}, "mean_difference": 0.02, "mean_absolute_difference_as_percent_of_the_mean_size": 4.5, "mean_absolute_difference_in_changes_between_members_as_percent_of_their_mean_size": 6.6}, "r²SCAN-D4 against ωB97M-V": {"on_each_member's_sign": {"agree": 2, "disagree": 1}, "on_each_pair's_order": {"agree": 3, "disagree": 0}, "mean_difference": 0.123, "mean_absolute_difference_as_percent_of_the_mean_size": 8.4, "mean_absolute_difference_in_changes_between_members_as_percent_of_their_mean_size": 10.2}, "B2GP-PLYP-D3(BJ) against ωB97M-V": {"on_each_member's_sign": {"agree": 3, "disagree": 0}, "on_each_pair's_order": {"agree": 3, "disagree": 0}, "mean_difference": 0.00667, "mean_absolute_difference_as_percent_of_the_mean_size": 0.9, "mean_absolute_difference_in_changes_between_members_as_percent_of_their_mean_size": 1.5}, "CCSD(T) against ωB97M-V": {"on_each_member's_sign": {"agree": 3, "disagree": 0}, "on_each_pair's_order": {"agree": 3, "disagree": 0}, "mean_difference": 0.0567, "mean_absolute_difference_as_percent_of_the_mean_size": 3.8, "mean_absolute_difference_in_changes_between_members_as_percent_of_their_mean_size": 3.3}}}, {"quantity": "the threshold at 0 K of dissociative ionisation, in eV", "methods_and_checks": ["A threshold is the least energy that an electron has to bring for the parts at rest, with no barrier or resonance calculated, and a negative one means that the step gives out energy. Single points in PySCF, in a triple-zeta basis with diffuse functions (quadruple zeta for CCSD(T)), on ωB97X-D3(BJ) structures, with a shared spin–orbit shift and, unless the value is vertical, zero-point energy. A member may never have been made. Each ion has the lowest form that any start reached. Other isomers weren't searched for, and may lie lower. The check that follows covers only the members that are marked as within it. On 16 measured thresholds of dissociative ionisation (of halomethanes, three hydrides and three carbonyls), ωB97M-V is off by a mean of 0.25 eV (2.1%), which passes the limit of 3% that was set beforehand, as do its trends."], "members": [{"member": "e⁻ + GaF → Ga⁺ + F + 2 e⁻", "ωB97M-V": 11.88, "PBE0-D3(BJ)": 11.87, "r²SCAN-D4": 12.15, "B2GP-PLYP-D3(BJ)": 11.93, "CCSD(T)": 11.97}, {"member": "e⁻ + GaFI → GaI⁺ + F + 2 e⁻", "ωB97M-V": 12.3, "PBE0-D3(BJ)": 12.26, "r²SCAN-D4": 12.51, "B2GP-PLYP-D3(BJ)": 12.29, "CCSD(T)": 12.36}, {"member": "e⁻ + GaFI2 → GaI2⁺ + F + 2 e⁻", "ωB97M-V": 12.44, "PBE0-D3(BJ)": 12.29, "r²SCAN-D4": 12.49, "B2GP-PLYP-D3(BJ)": 12.34, "CCSD(T)": 12.47}], "agreement": {"margin": 0.05, "all methods": {"on_each_member's_sign": {"agree": 3, "disagree": 0}, "on_each_pair's_order": {"agree": 2, "disagree": 0, "too_close_to_tell": 1}}, "PBE0-D3(BJ) against ωB97M-V": {"on_each_member's_sign": {"agree": 3, "disagree": 0}, "on_each_pair's_order": {"agree": 2, "disagree": 0, "too_close_to_tell": 1}, "mean_difference": -0.0667, "mean_absolute_difference_as_percent_of_the_mean_size": 0.5, "mean_absolute_difference_in_changes_between_members_as_percent_of_their_mean_size": 25.0}, "r²SCAN-D4 against ωB97M-V": {"on_each_member's_sign": {"agree": 3, "disagree": 0}, "on_each_pair's_order": {"agree": 2, "disagree": 0, "too_close_to_tell": 1}, "mean_difference": 0.177, "mean_absolute_difference_as_percent_of_the_mean_size": 1.4, "mean_absolute_difference_in_changes_between_members_as_percent_of_their_mean_size": 39.3}, "B2GP-PLYP-D3(BJ) against ωB97M-V": {"on_each_member's_sign": {"agree": 3, "disagree": 0}, "on_each_pair's_order": {"agree": 2, "disagree": 0, "too_close_to_tell": 1}, "mean_difference": -0.02, "mean_absolute_difference_as_percent_of_the_mean_size": 0.4, "mean_absolute_difference_in_changes_between_members_as_percent_of_their_mean_size": 26.8}, "CCSD(T) against ωB97M-V": {"on_each_member's_sign": {"agree": 3, "disagree": 0}, "on_each_pair's_order": {"agree": 3, "disagree": 0}, "mean_difference": 0.06, "mean_absolute_difference_as_percent_of_the_mean_size": 0.5, "mean_absolute_difference_in_changes_between_members_as_percent_of_their_mean_size": 10.7}}}, {"quantity": "the threshold at 0 K of dissociative attachment, with the electron on what remains, in eV", "methods_and_checks": ["A threshold is the least energy that an electron has to bring for the parts at rest, with no barrier or resonance calculated, and a negative one means that the step gives out energy. Single points in PySCF, in a triple-zeta basis with diffuse functions (quadruple zeta for CCSD(T)), on ωB97X-D3(BJ) structures, with a shared spin–orbit shift and, unless the value is vertical, zero-point energy. A member may never have been made. Each ion has the lowest form that any start reached. Other isomers weren't searched for, and may lie lower. Thresholds of attachment aren't checked against measurements."], "members": [{"member": "e⁻ + GaF → Ga⁻ + F", "note": "One determinant may give only part of the spin–orbit lowering of the free Ga⁻, so thresholds that produce it may be too high.", "ωB97M-V": 5.79, "PBE0-D3(BJ)": 5.5, "r²SCAN-D4": 5.57, "B2GP-PLYP-D3(BJ)": 5.81, "CCSD(T)": 5.74}, {"member": "e⁻ + GaFI → GaI⁻ + F", "ωB97M-V": 2.74, "PBE0-D3(BJ)": 2.68, "r²SCAN-D4": 2.85, "B2GP-PLYP-D3(BJ)": 2.82, "CCSD(T)": 2.77}, {"member": "e⁻ + GaFI2 → GaI2⁻ + F", "ωB97M-V": 1.81, "PBE0-D3(BJ)": 1.79, "r²SCAN-D4": 1.96, "B2GP-PLYP-D3(BJ)": 1.95, "CCSD(T)": 1.95}], "agreement": {"margin": 0.05, "all methods": {"on_each_member's_sign": {"agree": 3, "disagree": 0}, "on_each_pair's_order": {"agree": 3, "disagree": 0}}, "PBE0-D3(BJ) against ωB97M-V": {"on_each_member's_sign": {"agree": 3, "disagree": 0}, "on_each_pair's_order": {"agree": 3, "disagree": 0}, "mean_difference": -0.123, "mean_absolute_difference_as_percent_of_the_mean_size": 3.6, "mean_absolute_difference_in_changes_between_members_as_percent_of_their_mean_size": 6.8}, "r²SCAN-D4 against ωB97M-V": {"on_each_member's_sign": {"agree": 3, "disagree": 0}, "on_each_pair's_order": {"agree": 3, "disagree": 0}, "mean_difference": 0.0133, "mean_absolute_difference_as_percent_of_the_mean_size": 4.6, "mean_absolute_difference_in_changes_between_members_as_percent_of_their_mean_size": 9.3}, "B2GP-PLYP-D3(BJ) against ωB97M-V": {"on_each_member's_sign": {"agree": 3, "disagree": 0}, "on_each_pair's_order": {"agree": 3, "disagree": 0}, "mean_difference": 0.08, "mean_absolute_difference_as_percent_of_the_mean_size": 2.3, "mean_absolute_difference_in_changes_between_members_as_percent_of_their_mean_size": 3.0}, "CCSD(T) against ωB97M-V": {"on_each_member's_sign": {"agree": 3, "disagree": 0}, "on_each_pair's_order": {"agree": 3, "disagree": 0}, "mean_difference": 0.04, "mean_absolute_difference_as_percent_of_the_mean_size": 2.1, "mean_absolute_difference_in_changes_between_members_as_percent_of_their_mean_size": 4.8}}}]}